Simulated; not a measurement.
{"formula": "SrEuHf2O6", "space_group": "Cmmm", "property": "refractive index and optical absorption", "method": {"name": "r²SCAN by independent particles, moved to HSE06's gap, without excitons, local fields, phonons or spin–orbit coupling", "program": "dft", "known_error": "In our test on PbTe, whose gap spin–orbit coupling nearly closes, this method falsely made it a solar cell of 28% efficiency."}, "notes": ["The onsets share the error of HSE06's gap. In our tests on three rock-salt chalcogenides of divalent europium, HSE06's gap was 1 to 1.5 eV narrower than the measured one, and we have no test on its other compounds.", "The remaining notes are on the crystal's structure and ground state.", "r²SCAN can make the volume of a compound of divalent Eu 5% too small.", "r²SCAN puts europium's filled 4f states too high, so the real gap may be much wider than r²SCAN's.", "The ground state's two gaps alone don't show whether spin–orbit coupling has inverted the bands.", "With spin–orbit coupling a gap in r²SCAN is usually too narrow, unless the bands are inverted, so it needn't be nearer the real one than the gap without.", "r²SCAN can choose the wrong magnetic order, or give one to a crystal that really has none."], "caution": "Some of these results are doubtful; see the notes after them.", "values": {"refractive_index_at_long_wavelengths": 2.01, "electronic_permittivity": 4.03, "refractive_index_at_589_nm": 2.09, "refractive_index_at_589_nm_by_polarisation": {"along a": 2.09, "along b": 2.09, "along c": 2.1}, "birefringence_at_long_wavelengths": 0.013, "birefringence_at_589_nm": 0.014, "abbe_number": null, "onset_of_direct_absorption_at_1_per_μm_eV": 2.41, "onset_above_band_gap_eV": 0.14, "onset_of_direct_absorption_at_10_per_μm_eV": 7.03, "direct_absorption_at_589_nm_per_μm": 0, "efficiency_of_an_ideal_solar_cell_0.5_μm_thick_by_direct_absorption_percent": 13.2}, "structure": {"cell": {"a": 8.11, "b": 8.123, "c": 4.153}, "sites": [["Sr", "2a", 0, 0, 0], ["Eu", "2b", 0.5, 0, 0], ["Hf", "4f", 0.25, 0.25, 0.5], ["O", "4e", 0.25, 0.25, 0], ["O", "4h", 0.3034, 0, 0.5], ["O", "4j", 0, 0.1968, 0.5]], "relaxed_in": "r²SCAN", "starting_structure": "a calculated one, made by putting other elements into a structure from the Materials Project or the Crystallography Open Database and relaxing it with the learned potential PET-OMat"}, "ground_state": {"method": "r²SCAN", "program": "dft", "energy_above_hull_meV_per_atom": 22, "magnetic_order": "antiferromagnetic", "kind_of_order_is_decided_in_this_method": false}, "notes_on_the_results": {"notes": ["Spin–orbit coupling takes much of r²SCAN's gap, so this spectrum, which lacks it, may be far from the real one.", "Every transition is moved up by 1.96 eV, which makes the least direct gap 2.27 eV, as in HSE06. That is also its band gap.", "The transition across r²SCAN's least direct gap is forbidden or nearly so: its Kane energy 2|p|²/m is under 0.01 eV. No transition at that point up to 3.0 eV higher has a mean Kane energy of 1 eV.", "The polarisations' onsets lie close together: their spread, from where one reaches 1 per μm to where all do, is 0.03 eV.", "Up to 9 eV, the mean ε₂, smoothed by 0.1 eV, has a peak of 0.75 at 3.8 eV.", "The mean index rises by 0.0884 from 656 to 486 nm, for an Abbe number of 12.3, which doesn't count, since the crystal absorbs at or near those wavelengths.", "Sunlight (AM1.5G) offers 9.4 mA/cm² above the band gap of 2.27 eV, of which a film 500 nm thick on a mirror, with no reflection at its front, absorbs 7.3. With only the radiative loss of a perfect absorber with that gap, a film's efficiency would be 13.2%. That is as uncertain as the absorption near the edge.", "The shift exceeds the gap that it corrects, so the strength of the absorption near the edge is uncertain. Where that absorption is strong, the index is uncertain too, even at long wavelengths. In a magnet one shift for all transitions is crude, and those within an ion's own shell, which colour many such crystals, are missing. r²SCAN misplaces the f levels of Eu, so the transitions from or to them are unreliable.", "The remaining notes are on the crystal's structure and ground state.", "The magnetic order is undecided, since the lowest states are too close to rank with confidence.", "The gap depends on the order: in r²SCAN and on the same k-points, another state, with a net moment of 7.0 μB per formula unit, has a gap that is 0.12 eV narrower."]}, "run_times": {"this_property": ["HSE06 single point with band energies (20 atoms, 32 k-points, bands at 1 k-point, spin-polarised): 61 s on 16 vCPUs (Intel Xeon).", "r²SCAN single point with independent-particle optics (20 atoms, 150 k-points, 75-point k-mesh for the optics, 229 bands, k·p interpolation between the k-points, spin-polarised): 2.6 min on 16 vCPUs (Intel Xeon).", "r²SCAN single point with independent-particle optics (20 atoms, 150 k-points, 1 k-point for the optics, 78 empty bands, spin-polarised): 80 s on 16 vCPUs (Intel Xeon).", "Together these used 79 vCPU-minutes."]}}